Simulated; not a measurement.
{"formula": "Zr5Al2C3", "space_group": "R-3m", "property": "electric field gradients and quadrupole couplings", "method": {"name": "r²SCAN", "program": "dft", "known_error": "In our tests on 74 crystals, 83 quadrupole couplings of various elements lay typically 10% from the measured ones, and within 25% four times in five, though small ones can be far off."}, "notes": ["The gradients are for atoms at rest. Vzz is the tensor's principal value of largest size. A coupling is the size of eQVzz/h, for the isotope's tabulated quadrupole moment Q (Stone, IAEA, INDC(NDS)-0833, 2021). A site's number counts its element's sites in the structure's order."], "structure": {"cell": {"a": 3.329, "c": 51.759}, "sites": [["Zr", "3a", 0, 0, 0], ["Zr", "6c", 0, 0, 0.1911], ["Zr", "6c", 0, 0, 0.2831], ["Al", "6c", 0, 0, 0.0964], ["C", "3b", 0, 0, 0.5], ["C", "6c", 0, 0, 0.3607]], "relaxed_in": "r²SCAN", "starting_structure": "a calculated one, made by putting other elements into a structure from the Materials Project or the Crystallography Open Database and relaxing it with the learned potential PET-OMat"}, "values": {"sites": {"Zr1": {"Vzz_1e21_V_per_m2": -0.69, "asymmetry": 0.0, "isotope": "91Zr", "quadrupole_coupling_size_MHz": 2.94, "highest_NQR_line_MHz": 0.881}, "Zr2": {"Vzz_1e21_V_per_m2": 3.86, "asymmetry": 0.0, "isotope": "91Zr", "quadrupole_coupling_size_MHz": 16.4, "highest_NQR_line_MHz": 4.93}, "Zr3": {"Vzz_1e21_V_per_m2": 4.76, "asymmetry": 0.0, "isotope": "91Zr", "quadrupole_coupling_size_MHz": 20.3, "highest_NQR_line_MHz": 6.08}, "Al": {"Vzz_1e21_V_per_m2": -5.31, "asymmetry": 0.0, "Vzz_axis": "along c", "isotope": "27Al", "quadrupole_coupling_size_MHz": 18.8, "highest_NQR_line_MHz": 5.65}, "C1": {"Vzz_1e21_V_per_m2": 0.22, "asymmetry": 0.0}, "C2": {"Vzz_1e21_V_per_m2": 0.51, "asymmetry": 0.0}}}, "ground_state": {"method": "r²SCAN", "program": "dft", "energy_above_hull_meV_per_atom": 30, "magnetic_order": "none"}, "notes_on_the_results": {"notes": ["By Löwdin's projections, Al's p orbital along the axis of Vzz holds 1.05 electrons, and the two across it 0.65 each on average. These counts move charge from anions to cations, so they compare only between sites with like neighbours, and to about 0.03 electron. In our tests such counts followed large changes of a gradient, but not always those of about 10%.", "At Zr1, Zr2, Zr3, C1 and C2, a coarser mesh of k-points may change the gradient by up to a quarter, or by 0.04 × 10²¹ V/m² where it is small."]}, "run_times": {"this_property": ["r²SCAN single point with electric field gradients, 2 runs (10 atoms): 6 s (1,323 k-points) and 14 s (2,704 k-points) on 16 vCPUs (AMD EPYC).", "r²SCAN single point (10 atoms, 625 k-points): 19 s on 4 vCPUs (AMD EPYC).", "Together these used 6.6 vCPU-minutes."]}}